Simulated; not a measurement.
{"formula": "MnCmGe2O7", "space_group": "Cmme", "property": "refractive index and optical absorption", "method": {"name": "r²SCAN+U by independent particles, moved to HSE06's gap, without excitons, local fields, phonons or spin–orbit coupling", "program": "dft", "known_error": "We have no test on magnets, and in our tests on 54 other crystals with direct gaps over 1.2 eV, it missed the refractive index measured below the gap by 3% on average."}, "notes": ["Spin–orbit coupling, which is left out, narrows the band gap by an estimated 0.60 eV, and may move the onsets by as much. A solar cell's efficiency could be far from this one.", "The onsets share the error of HSE06's gap. We have no test on such magnets, and in our tests on four magnetic dioxides of actinides HSE06 missed the measured gap by 0.3 eV on average.", "The remaining notes are on the crystal's structure and ground state.", "Nearly all the compounds of Cm from which the hull is built are copies of like elements' compounds, so a missing competing phase is likelier than usual.", "In our tests on oxides, the gap in r²SCAN with a U missed measured ones by 0.5 eV on average, and was about as often too wide as too narrow.", "With spin–orbit coupling a gap in r²SCAN+U is usually too narrow, so it needn't be nearer the real one than the gap without.", "r²SCAN+U can choose the wrong magnetic order, or give one to a crystal that really has none."], "caution": "Some of these results are doubtful; see the notes after them.", "values": {"refractive_index_at_long_wavelengths": 1.97, "electronic_permittivity": 3.89, "refractive_index_at_589_nm": 2.02, "refractive_index_at_589_nm_by_polarisation": {"along a": 1.95, "along b": 2.06, "along c": 2.04}, "birefringence_at_long_wavelengths": 0.101, "birefringence_at_589_nm": 0.109, "abbe_number": 28, "onset_of_direct_absorption_at_1_per_μm_eV": 3.44, "onset_above_band_gap_eV": 0.15, "onset_of_direct_absorption_at_10_per_μm_eV": 3.74, "direct_absorption_at_589_nm_per_μm": 0, "efficiency_of_an_ideal_solar_cell_0.5_μm_thick_by_direct_absorption_percent": 1.4}, "structure": {"cell": {"a": 7.931, "b": 13.758, "c": 4.747}, "sites": [["Mn", "4e", 0.25, 0.25, 0], ["Cm", "4a", 0.25, 0, 0], ["Ge", "8m", 0, 0.1397, 0.4808], ["O", "4g", 0, 0.25, 0.6885], ["O", "8m", 0, 0.0496, 0.7354], ["O", "16o", 0.1713, 0.1478, 0.2427]], "relaxed_in": "r²SCAN+U (U = 1.7 eV on Mn)", "starting_structure": "a guess, made by putting other elements into another crystal's structure, with its cell estimated from like compounds, by learned potentials and a fit to DFT's volumes"}, "ground_state": {"method": "r²SCAN+U", "program": "dft", "energy_above_hull_meV_per_atom": 3, "magnetic_order": "antiferromagnetic"}, "notes_on_the_results": {"notes": ["Every transition is moved up by 1.73 eV, which makes the least direct gap 3.43 eV, as in HSE06. The band gap in HSE06 is 3.29 eV, and without phonons nothing is absorbed between the two.", "The transition across r²SCAN+U's least direct gap is forbidden or nearly so: its Kane energy 2|p|²/m is under 0.01 eV. The first transition at that point whose mean Kane energy is 1 eV or more lies 2.55 eV higher.", "The polarisations' onsets lie close together: their spread, from where one reaches 1 per μm to where all do, is 0.06 eV.", "Up to 10 eV, the mean ε₂, smoothed by 0.1 eV, has peaks of 1.2 at 3.8 eV, 0.28 at 4.4 eV, 2.7 at 6.9 eV and 3.6 at 8.5 eV.", "The shift exceeds the gap that it corrects, so the strength of the absorption near the edge is uncertain. Where that absorption is strong, the index is uncertain too, even at long wavelengths. In a magnet one shift for all transitions is crude, and those within an ion's own shell, which colour many such crystals, are missing. If p, d or f levels of Cm form a band edge, spin–orbit coupling mixes them, which can brighten a weak or forbidden transition, though not one that parity forbids. r²SCAN+U misplaces the f levels of Cm, so the transitions from or to them are unreliable.", "The remaining notes are on the crystal's structure and ground state.", "The ground state's band edges weren't searched for again with spin–orbit coupling, so its gap with that may be too wide."]}, "run_times": {"this_property": ["HSE06 single point with band energies (44 atoms, 20 k-points, bands at 7 k-points, spin-polarised): 15 min on 32 vCPUs (Intel Xeon).", "r²SCAN+U single point with independent-particle optics, 2 runs (44 atoms, 72 k-points, spin-polarised): 51 s (1 k-point for the optics, 128 empty bands) and 80 min (186 empty bands, k·p interpolation between the k-points) on 16 vCPUs.", "Together these used 29 vCPU-hours."]}}